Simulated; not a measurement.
{"material": "amorphous SiO₂/largely crystalline HfO₂ with an oxide layer of Mo, at 10.9×10¹⁴ cations/cm²", "family": "thinner and thicker dipole layers between amorphous silica and largely crystalline hafnia", "design": {"dopant": "Mo", "codopant": null, "share": 50, "cations": 12}, "added_cations_1e14_per_cm2": {"Mo": 10.88}, "method": "Learned potentials made this structure. NEP89 quenched the two films, and PET-MAD relaxed them, and then, with every mass set to 25 u, melted the middle of the stack at 5000 K, held it at 3200 K for 4.5 ps, cooled it to 1400 K in 9 ps and then to 100 K, and relaxed it. r²SCAN at 500 eV (PAW, Γ point, dipole correction) then relaxed it for up to 12 steps, towards 0.12 eV/Å. Atoms tagged 0 stayed where the potentials put them, and those tagged 2 moved as one body. The undoped stacks' and crystalline oxides' values were calculated beforehand in the DFT code, with the same PAW files. A threshold shift is the vacuum step of a blank, which is the same stack with a layer of HfO₂, less this stack's. The blank's layer has as many cations as this one. What HSE06 adds to the blank is taken from a blank with eight. No cell was tested for whether bonds still join the silica to the hafnia.", "check_against_measurements": "At this dose the method failed its check. With La, Al and Y, mean shifts from the blank were 0.37 V off, where predicting no shift gives 0.29, though the three came out in the measured order. From the stack with no layer, which wasn't the check's zero, they were 0.20 V off. The measured values were interpolated or scaled from other doses, and the other elements and quantities are unchecked at this one. No measured shift was compared for Mo.", "limits": "There is no silicon channel, gate metal or fixed charge, and the layer was put at the interface by hand. The potentials have no explicit long-range electrostatics. PET-MAD's energies favour large dipoles more than r²SCAN's do, so it probably exaggerates differences between layers. The slab's free faces can set its gap. The melt's height is fixed by an assumed volume for each oxide, which the added thickness mostly repeats.", "note": "This is one small glass. Its step scatters from glass to glass by 0.6 to 1.2 V, depending on the layer, so only the mean of many is a prediction. A state's shares are as the DFT code divides it among the atoms, and another division would give other shares.", "zero_of_the_shifts": "The blank only adds HfO₂ to HfO₂, which should shift nothing, yet its vacuum step lies 0.41 ± 0.05 V from that of the stack with no layer, for an unknown cause. So the zero of these shifts is unsure by about that much, and those from the blank were mostly more negative than the measured ones.", "threshold_shift_of_all_cells_V": {"mean": -0.455, "standard_error": 0.092, "cells": 126, "mean_from_the_stack_with_no_layer": -0.041}, "r2SCAN": {"vacuum_step_hafnia_less_silica_eV": -1.287, "slab_gap_eV": 1.735, "highest_filled_state_shares": {"O": 0.95, "Si": 0.0, "Hf": 0.05, "Mo": 0.0}, "lowest_empty_state_shares": {"O": 0.39, "Si": 0.0, "Hf": 0.01, "Mo": 0.6}, "threshold_shift_V": -0.166, "largest_force_left_eV_per_angstrom": 0.118, "dopants": {"Mo": {"effective_coordination_number": 3.86, "oxygen_bond_angstrom": 1.784, "share_of_its_oxygens_on_Si": 0.19, "share_of_its_oxygens_on_Hf": 0.21}}, "Si_O_Si_bridges": 44, "oxygens_on_one_Si": 8, "O_O_bonds": 0}, "structure_from_the_learned_potentials": {"cell_angstrom": [10.5, 10.5, 33.0], "elements": "O Si O Si O O Si Si O Si O Si O O O O Si O O O O Si Si O O O Si O O O O O Si O O O O Si O O O O Si O O Si Si Si O O O Si O O Si O O O O O O Si Si O O O O O Si Si Si Si O O O O O Hf O Hf O Hf O O O O Hf O O O Hf O O O Hf Hf O O O O O Hf O O O Hf O O O O O Hf Hf Hf Hf Hf Hf O O Hf O O O O Hf Hf O Hf O O Hf O Hf O O O O Hf Hf Hf O O O O O O Mo Mo O O O O O Mo O O Mo O O O O O O O O O O Mo O Mo O O O O O O Mo O O O Mo O O O Mo O Mo Mo O O Mo O", "tags": "110001111000001110101000011001101010100010010100000011001001111111111100121211121111221212211211111221221222122112122122212212122222111122121211111111111111111111111111111111111111111111111111", "positions_angstrom": [[1.564, 9.542, 10.495], [6.225, 3.49, 10.758], [5.775, 4.204, 5.578], [0.482, 7.724, 6.222], [7.397, 4.171, 7.588], [2.697, 3.665, 9.956], [7.306, 10.212, 13.168], [5.601, 9.121, 11.027], [6.876, 6.294, 13.304], [7.151, 4.893, 6.142], [1.87, 5.605, 8.457], [2.647, 4.184, 8.468], [4.549, 8.046, 6.48], [10.038, 4.964, 7.453], [7.074, 2.639, 9.681], [6.295, 5.059, 10.322], [6.379, 6.592, 9.833], [0.224, 9.252, 5.677], [7.731, 7.504, 9.54], [6.677, 8.81, 7.593], [8.117, 0.695, 12.158], [1.114, 0.074, 6.13], [10.056, 5.0, 5.822], [2.691, 8.866, 8.383], [0.391, 0.531, 7.498], [0.995, 7.33, 11.772], [3.272, 2.317, 10.621], [0.072, 7.45, 7.797], [1.223, 1.496, 5.349], [10.264, 5.844, 10.002], [9.018, 2.449, 15.667], [8.544, 4.627, 5.318], [2.876, 9.888, 9.671], [0.797, 4.043, 5.342], [2.425, 2.25, 12.001], [3.434, 2.932, 5.633], [6.675, 9.868, 10.02], [5.918, 7.465, 7.111], [4.088, 4.281, 7.732], [10.306, 6.548, 5.34], [2.049, 9.36, 13.116], [8.363, 1.619, 7.683], [0.286, 5.98, 8.478], [6.836, 3.571, 12.256], [2.669, 10.062, 6.183], [1.59, 2.073, 15.422], [9.507, 0.617, 8.306], [7.537, 9.067, 8.938], [5.611, 6.534, 8.403], [2.092, 7.518, 6.17], [8.942, 9.605, 8.41], [4.738, 3.371, 6.536], [8.124, 8.886, 13.572], [9.711, 1.014, 9.9], [7.131, 2.637, 8.073], [1.788, 3.089, 7.595], [10.352, 2.069, 12.19], [5.706, 2.26, 7.306], [6.842, 6.506, 6.174], [9.816, 4.953, 14.99], [4.132, 9.492, 10.567], [9.618, 0.787, 11.525], [1.039, 8.939, 11.883], [0.872, 4.556, 12.044], [4.831, 2.663, 10.871], [5.639, 7.507, 10.95], [5.926, 9.722, 12.466], [3.028, 1.033, 9.615], [1.094, 3.036, 12.585], [0.119, 5.949, 11.604], [1.808, 2.898, 5.958], [3.081, 8.616, 6.818], [0.923, 0.586, 15.144], [2.002, 9.044, 27.678], [7.224, 5.526, 22.069], [5.502, 9.042, 27.674], [3.764, 2.996, 21.945], [7.245, 6.824, 23.529], [0.281, 5.562, 22.08], [3.753, 2.644, 27.24], [2.028, 2.793, 23.758], [3.788, 1.673, 23.523], [0.249, 8.404, 22.081], [6.317, 3.978, 17.578], [3.755, 4.114, 25.85], [7.254, 4.112, 25.858], [5.523, 4.176, 22.184], [2.011, 6.601, 27.623], [2.035, 5.469, 23.972], [0.252, 4.116, 25.862], [7.252, 2.64, 27.245], [0.352, 0.414, 21.918], [3.448, 8.145, 21.755], [9.002, 6.6, 27.63], [3.728, 6.764, 23.517], [0.259, 1.739, 23.562], [5.497, 8.003, 23.487], [4.271, 10.002, 14.693], [3.756, 5.477, 22.0], [2.006, 3.792, 27.67], [7.256, 1.387, 25.659], [2.003, 4.194, 22.227], [3.76, 6.642, 25.664], [0.245, 1.39, 25.664], [5.415, 8.431, 20.332], [5.505, 5.231, 26.146], [0.25, 9.362, 25.865], [7.255, 6.64, 25.668], [8.997, 5.513, 24.008], [3.751, 9.362, 25.858], [9.0, 3.791, 27.678], [9.03, 4.239, 22.341], [0.249, 6.899, 23.539], [3.754, 7.893, 27.251], [1.987, 9.502, 22.446], [0.252, 7.895, 27.258], [9.002, 5.232, 26.154], [1.944, 0.279, 24.011], [5.504, 1.348, 27.61], [7.252, 7.892, 27.254], [3.751, 1.387, 25.659], [9.082, 0.257, 23.953], [7.254, 9.359, 25.86], [5.504, 6.598, 27.624], [9.011, 9.511, 22.351], [0.251, 2.644, 27.248], [5.512, 2.777, 23.747], [5.503, 10.476, 26.141], [0.254, 6.643, 25.673], [9.0, 9.043, 27.682], [2.001, 10.479, 26.147], [5.5, 3.79, 27.671], [5.506, 9.555, 22.247], [1.35, 2.777, 16.868], [5.539, 1.538, 16.747], [7.192, 0.168, 22.123], [2.001, 1.352, 27.615], [9.001, 10.479, 26.148], [7.25, 1.66, 23.544], [2.005, 5.232, 26.148], [0.492, 1.619, 19.163], [8.998, 1.349, 27.621], [9.01, 2.782, 23.852], [5.478, 5.488, 23.981], [4.124, 6.252, 19.361], [0.232, 3.072, 22.028], [7.162, 7.849, 19.705], [8.658, 4.085, 15.905], [3.557, 4.114, 17.881], [6.965, 4.357, 15.157], [9.178, 10.097, 20.287], [1.308, 3.069, 14.199], [1.646, 7.147, 19.749], [8.915, 7.278, 14.101], [7.506, 8.193, 21.63], [3.19, 1.66, 18.992], [2.262, 2.975, 18.554], [5.954, 4.136, 20.028], [6.806, 0.498, 14.498], [4.492, 5.096, 13.371], [3.802, 0.154, 22.135], [7.385, 9.065, 18.592], [2.235, 8.8, 15.984], [1.948, 9.8, 20.313], [8.913, 8.019, 23.749], [6.558, 6.454, 18.787], [7.304, 3.004, 22.028], [3.487, 7.83, 19.828], [8.736, 4.369, 17.732], [7.596, 3.675, 19.208], [4.92, 6.086, 16.58], [8.195, 6.894, 15.604], [9.092, 7.204, 19.623], [0.266, 9.261, 18.419], [5.506, 0.238, 24.016], [3.107, 1.404, 15.414], [6.137, 4.764, 13.538], [5.16, 2.7, 14.249], [1.838, 3.916, 19.982], [3.562, 8.802, 18.472], [0.152, 7.474, 18.761], [0.246, 6.606, 17.339], [2.055, 7.998, 23.824], [10.462, 7.84, 14.481], [2.448, 9.966, 14.817], [7.77, 2.013, 19.205], [0.349, 0.067, 19.907], [5.098, 5.191, 17.976], [10.201, 9.838, 12.029], [8.84, 4.339, 20.268], [5.205, 1.23, 15.134], [9.312, 6.186, 12.522]]}, "structure_after_r2SCAN": {"cell_angstrom": [10.5, 10.5, 33.0], "elements": "O Si O Si O O Si Si O Si O Si O O O O Si O O O O Si Si O O O Si O O O O O Si O O O O Si O O O O Si O O Si Si Si O O O Si O O Si O O O O O O Si Si O O O O O Si Si Si Si O O O O O Hf O Hf O Hf O O O O Hf O O O Hf O O O Hf Hf O O O O O Hf O O O Hf O O O O O Hf Hf Hf Hf Hf Hf O O Hf O O O O Hf Hf O Hf O O Hf O Hf O O O O Hf Hf Hf O O O O O O Mo Mo O O O O O Mo O O Mo O O O O O O O O O O Mo O Mo O O O O O O Mo O O O Mo O O O Mo O Mo Mo O O Mo O", "tags": "110001111000001110101000011001101010100010010100000011001001111111111100121211121111221212211211111221221222122112122122212212122222111122121211111111111111111111111111111111111111111111111111", "positions_angstrom": [[1.601, 9.44, 10.55], [6.177, 3.477, 10.721], [5.775, 4.204, 5.578], [0.482, 7.724, 6.222], [7.397, 4.171, 7.588], [2.657, 3.665, 9.957], [7.278, 10.148, 13.151], [5.596, 9.153, 11.015], [6.786, 6.095, 13.326], [7.151, 4.893, 6.142], [1.87, 5.605, 8.457], [2.647, 4.184, 8.468], [4.549, 8.046, 6.48], [10.038, 4.964, 7.453], [7.078, 2.645, 9.676], [6.253, 5.061, 10.335], [6.365, 6.597, 9.842], [0.224, 9.252, 5.677], [7.723, 7.498, 9.54], [6.677, 8.81, 7.593], [8.119, 0.648, 12.188], [1.114, 0.074, 6.13], [10.056, 5.0, 5.822], [2.691, 8.866, 8.383], [0.391, 0.531, 7.498], [0.928, 7.277, 11.836], [3.221, 2.299, 10.591], [0.072, 7.45, 7.797], [1.223, 1.496, 5.349], [10.267, 5.814, 10.004], [9.156, 2.296, 15.778], [8.544, 4.627, 5.318], [2.848, 9.872, 9.671], [0.797, 4.043, 5.342], [2.41, 2.22, 11.988], [3.434, 2.932, 5.633], [6.705, 9.874, 10.035], [5.918, 7.465, 7.111], [4.088, 4.281, 7.732], [10.306, 6.548, 5.34], [2.03, 9.262, 13.193], [8.363, 1.619, 7.683], [0.286, 5.98, 8.478], [6.759, 3.48, 12.229], [2.669, 10.062, 6.183], [1.626, 1.995, 15.439], [9.507, 0.617, 8.306], [7.537, 9.067, 8.938], [5.611, 6.534, 8.403], [2.092, 7.518, 6.17], [8.942, 9.605, 8.41], [4.738, 3.371, 6.536], [7.994, 8.723, 13.396], [9.71, 0.987, 9.916], [7.131, 2.637, 8.073], [1.788, 3.089, 7.595], [10.332, 2.04, 12.214], [5.706, 2.26, 7.306], [6.842, 6.506, 6.174], [9.843, 4.8, 15.046], [4.158, 9.536, 10.502], [9.616, 0.752, 11.539], [1.034, 8.884, 11.939], [0.862, 4.512, 12.073], [4.79, 2.636, 10.778], [5.646, 7.534, 10.964], [5.847, 9.809, 12.452], [2.924, 1.019, 9.602], [1.089, 2.988, 12.597], [0.092, 5.885, 11.611], [1.808, 2.898, 5.958], [3.081, 8.616, 6.818], [0.936, 0.508, 15.223], [2.026, 9.144, 27.667], [7.246, 5.625, 22.056], [5.526, 9.142, 27.663], [3.786, 3.077, 21.946], [7.264, 6.915, 23.519], [0.305, 5.651, 22.079], [3.777, 2.745, 27.229], [2.051, 2.89, 23.761], [3.806, 1.756, 23.515], [0.269, 8.484, 22.066], [6.356, 4.043, 17.588], [3.779, 4.214, 25.838], [7.278, 4.213, 25.847], [5.539, 4.261, 22.191], [2.035, 6.702, 27.611], [2.06, 5.573, 23.954], [0.276, 4.217, 25.85], [7.276, 2.74, 27.233], [0.362, 0.5, 21.897], [3.407, 8.209, 21.685], [9.026, 6.7, 27.618], [3.748, 6.855, 23.503], [0.279, 1.828, 23.558], [5.51, 8.097, 23.415], [4.28, 9.834, 14.849], [3.78, 5.572, 21.984], [2.03, 3.893, 27.659], [7.28, 1.488, 25.647], [2.025, 4.275, 22.236], [3.785, 6.743, 25.652], [0.269, 1.491, 25.652], [5.424, 8.486, 20.333], [5.529, 5.332, 26.135], [0.274, 9.463, 25.853], [7.279, 6.741, 25.656], [9.016, 5.622, 23.99], [3.775, 9.463, 25.846], [9.024, 3.892, 27.667], [9.056, 4.327, 22.343], [0.269, 6.993, 23.525], [3.778, 7.994, 27.239], [1.994, 9.6, 22.423], [0.276, 7.996, 27.246], [9.026, 5.333, 26.142], [1.965, 0.375, 23.989], [5.528, 1.449, 27.599], [7.276, 7.993, 27.243], [3.775, 1.488, 25.647], [9.11, 0.355, 23.935], [7.278, 9.46, 25.848], [5.528, 6.699, 27.612], [9.044, 9.611, 22.333], [0.275, 2.745, 27.237], [5.53, 2.87, 23.748], [5.527, 10.576, 26.13], [0.278, 6.744, 25.661], [9.024, 9.144, 27.671], [2.025, 10.58, 26.136], [5.524, 3.891, 27.659], [5.538, 9.668, 22.211], [1.451, 2.747, 16.872], [5.554, 1.509, 16.736], [7.222, 0.258, 22.112], [2.025, 1.453, 27.603], [9.025, 10.58, 26.136], [7.272, 1.751, 23.541], [2.029, 5.333, 26.137], [0.537, 1.753, 19.154], [9.022, 1.45, 27.61], [9.031, 2.883, 23.847], [5.501, 5.588, 23.964], [4.145, 6.362, 19.291], [0.257, 3.158, 22.024], [7.171, 7.936, 19.677], [8.694, 3.917, 15.941], [3.593, 4.172, 17.886], [7.007, 4.063, 15.14], [9.197, 10.204, 20.261], [1.327, 2.976, 14.208], [1.665, 7.248, 19.612], [8.793, 7.164, 14.032], [7.552, 8.287, 21.566], [3.276, 1.731, 19.058], [2.304, 3.001, 18.58], [5.958, 4.21, 20.026], [6.873, 0.322, 14.573], [4.418, 4.894, 13.558], [3.82, 0.224, 22.116], [7.348, 9.154, 18.556], [2.152, 8.7, 16.06], [1.923, 9.905, 20.279], [8.92, 8.128, 23.72], [6.556, 6.525, 18.777], [7.319, 3.095, 22.03], [3.493, 7.918, 19.791], [8.764, 4.283, 17.756], [7.603, 3.71, 19.251], [4.959, 6.1, 16.526], [8.091, 6.737, 15.528], [9.098, 7.318, 19.562], [0.255, 9.386, 18.347], [5.529, 0.329, 23.991], [3.123, 1.288, 15.405], [6.071, 4.56, 13.602], [5.168, 2.436, 14.14], [1.874, 3.971, 19.985], [3.627, 8.974, 18.499], [0.137, 7.602, 18.678], [0.146, 6.758, 17.241], [2.088, 8.108, 23.8], [10.318, 7.768, 14.434], [2.435, 9.859, 14.899], [7.73, 2.042, 19.282], [0.352, 0.176, 19.859], [5.125, 5.243, 17.949], [10.216, 9.815, 12.056], [8.863, 4.409, 20.274], [5.236, 1.047, 15.152], [9.251, 6.047, 12.506]]}, "run_times": ["melt and quench of 2 cells with the learned potential PET-MAD, 64 runs (192 atoms): 2,609 to 7,186 s each on 4 vCPUs (AMD EPYC, Intel Xeon).", "r²SCAN relaxation, 127 runs (192 atoms): 134 to 1,825 s each on 16 vCPUs (AMD EPYC, Intel Xeon).", "HSE06 single point, 4 runs (192 atoms): 673 to 874 s each on 16 vCPUs (AMD EPYC)."]}